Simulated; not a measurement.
{"material": "amorphous SiO₂/largely crystalline HfO₂ with an oxide layer of 50% Ce and 50% Zr", "family": "dipole layers between amorphous silica and largely crystalline hafnia", "design": {"dopant": "Ce", "codopant": "Zr", "share": 50}, "added_cations_1e14_per_cm2": {"Ce": 3.63, "Zr": 3.63}, "method": "Learned potentials made this structure. NEP89 quenched the two films, and PET-MAD relaxed them, and then, with every mass set to 25 u, melted the middle of the stack at 5000 K, held it at 3200 K for 4.5 ps, cooled it to 1400 K in 9 ps and then to 100 K, and relaxed it. r²SCAN at 500 eV (PAW, Γ point, dipole correction) then relaxed it for up to 12 steps, towards 0.12 eV/Å. Atoms tagged 0 stayed where the potentials put them, and those tagged 2 moved as one body. The undoped stacks' and crystalline oxides' values were calculated beforehand in the DFT code, with the same PAW files. A threshold shift is the vacuum step of a blank, which is the same stack with a layer of HfO₂, less this stack's.", "check_against_measurements": "This method missed its check: for six elements, differences between mean shifts were 0.32 V off, where 0.25 was allowed and predicting no change gives 0.44. That supports a large change's direction, and not its size. The other quantities are unchecked. No measured shift was compared for Ce. No measured shift was compared for Zr.", "limits": "There is no silicon channel, gate metal or fixed charge, and the layer was put at the interface by hand. The potentials have no explicit long-range electrostatics. PET-MAD's energies favour large dipoles more than r²SCAN's do, so it probably exaggerates differences between layers. The slab's free faces can set its gap. The melt's height is fixed by an assumed volume for each oxide, which the added thickness mostly repeats.", "note": "This is one small glass. Its step scatters from glass to glass by 0.6 to 1.2 V, depending on the layer, so only the mean of many is a prediction. A state's shares are as the DFT code divides it among the atoms, and another division would give other shares.", "zero_of_the_shifts": "The blank only adds HfO₂ to HfO₂, which should shift nothing, yet its vacuum step lies 0.26 ± 0.05 V from that of the stack with no layer, for an unknown cause. So the zero of these shifts is unsure by about that much, and those from the blank were mostly more negative than the measured ones.", "threshold_shift_of_all_cells_V": {"mean": -0.404, "standard_error": 0.06, "cells": 124, "mean_from_the_stack_with_no_layer": -0.144}, "r2SCAN": {"vacuum_step_hafnia_less_silica_eV": -0.438, "slab_gap_eV": 1.324, "highest_filled_state_shares": {"O": 0.95, "Si": 0.0, "Hf": 0.05, "Zr": 0.0, "Ce": 0.0}, "lowest_empty_state_shares": {"O": 0.03, "Si": 0.0, "Hf": 0.0, "Zr": 0.01, "Ce": 0.96}, "threshold_shift_V": -1.489, "largest_force_left_eV_per_angstrom": 0.101, "dopants": {"Ce": {"effective_coordination_number": 4.05, "oxygen_bond_angstrom": 2.151, "share_of_its_oxygens_on_Si": 0.41, "share_of_its_oxygens_on_Hf": 0.35}, "Zr": {"effective_coordination_number": 5.23, "oxygen_bond_angstrom": 2.091, "share_of_its_oxygens_on_Si": 0.4, "share_of_its_oxygens_on_Hf": 0.55}}, "Si_O_Si_bridges": 40, "oxygens_on_one_Si": 16, "O_O_bonds": 0}, "structure_from_the_learned_potentials": {"cell_angstrom": [10.5, 10.5, 29.0], "elements": "O O O O Si O O Si Si Si O O Si O O O O Si Si O O O O O Si Si O Si O O O O O Si Si Si O Si Si Si Si O O O O O O Si O O O O O O O O O O Si Si Si O O Si O O Si O O O Si O O O O O Hf O O Hf O O O O Hf O O O O O O O Hf O Hf O Hf O O Hf O O Hf Hf Hf Hf O Hf Hf O O Hf O O Hf O O O O O O Hf Hf O Hf O O O O O Hf Hf Hf O O Hf O Hf O O Hf O O O Zr O O O O Zr Zr O O Zr O O O O O Ce Ce O O O Ce O O Ce", "tags": "101101000001100010010001011001010111111110001101100101011110111010010001211112222122122111112211122211121112211212122121211121121212222212211222111111111111111111111111", "positions_angstrom": [[3.6, 8.852, 10.998], [8.428, 9.501, 7.239], [1.563, 2.494, 9.216], [1.949, 6.046, 10.433], [6.46, 1.243, 5.763], [9.055, 7.386, 11.754], [7.334, 5.438, 5.48], [0.918, 10.482, 6.277], [5.293, 10.36, 8.007], [8.407, 6.592, 5.938], [3.147, 2.494, 5.846], [4.423, 8.264, 13.851], [8.388, 6.765, 10.413], [2.041, 4.934, 5.816], [6.105, 4.55, 7.729], [6.341, 0.931, 7.355], [5.287, 10.304, 9.594], [0.314, 2.493, 8.089], [7.405, 8.448, 7.935], [1.614, 10.253, 10.035], [0.814, 1.424, 6.999], [8.409, 8.034, 5.107], [5.873, 8.886, 7.546], [4.543, 5.35, 9.782], [0.693, 5.272, 6.684], [6.701, 0.704, 14.396], [6.912, 1.772, 15.561], [3.574, 0.929, 5.891], [9.287, 2.164, 8.483], [4.573, 2.688, 9.483], [3.861, 0.274, 7.366], [6.663, 9.754, 15.149], [2.281, 0.068, 5.379], [0.561, 9.512, 9.078], [8.714, 7.155, 13.339], [3.336, 5.322, 10.921], [4.234, 5.894, 12.174], [0.701, 6.476, 9.451], [9.044, 1.201, 9.844], [9.124, 4.267, 14.381], [2.719, 10.186, 11.197], [7.872, 6.982, 7.43], [10.147, 10.115, 5.328], [5.003, 0.852, 5.093], [1.948, 3.634, 15.413], [0.48, 8.039, 9.652], [0.218, 3.897, 7.348], [9.402, 1.558, 12.959], [3.346, 1.207, 10.921], [9.927, 5.966, 5.913], [1.153, 6.205, 7.911], [9.653, 5.937, 9.712], [7.592, 0.254, 5.102], [2.484, 10.327, 12.777], [3.555, 4.084, 7.856], [7.474, 1.261, 10.004], [7.119, 5.87, 10.916], [7.511, 4.141, 14.175], [2.959, 2.535, 10.074], [6.264, 4.364, 6.098], [6.55, 8.789, 16.46], [9.687, 10.293, 9.379], [6.031, 3.254, 11.883], [4.898, 4.13, 8.77], [9.671, 1.546, 11.33], [6.743, 2.852, 5.648], [3.355, 4.049, 6.231], [9.535, 5.792, 13.909], [0.94, 9.397, 7.481], [4.732, 4.597, 5.542], [8.635, 9.6, 5.63], [7.639, 8.054, 9.564], [4.545, 9.598, 22.092], [7.105, 6.829, 13.396], [0.143, 7.919, 16.465], [5.216, 6.162, 18.565], [4.544, 8.052, 18.576], [7.314, 0.851, 23.852], [2.016, 9.596, 21.886], [0.774, 2.598, 23.474], [7.313, 7.854, 23.863], [7.886, 8.01, 16.732], [7.313, 4.346, 23.858], [4.87, 4.352, 23.9], [7.25, 9.658, 19.767], [4.87, 7.846, 23.903], [4.549, 2.6, 22.087], [3.91, 0.834, 16.066], [8.388, 0.915, 20.304], [8.145, 2.428, 18.201], [2.806, 2.379, 18.027], [5.25, 0.83, 13.632], [6.019, 2.598, 23.481], [9.792, 9.597, 22.095], [4.144, 4.471, 18.466], [8.231, 6.152, 18.51], [6.984, 2.628, 19.849], [4.872, 0.85, 23.903], [7.265, 6.106, 21.903], [6.017, 9.598, 23.484], [5.184, 2.991, 17.538], [5.118, 4.866, 14.597], [10.452, 9.556, 15.258], [0.768, 6.098, 23.477], [9.071, 4.344, 18.002], [1.957, 9.519, 19.798], [0.089, 5.753, 17.941], [3.431, 7.848, 22.372], [6.013, 6.099, 23.484], [0.193, 2.936, 18.531], [9.748, 4.122, 15.888], [8.678, 7.85, 22.385], [9.304, 8.431, 14.08], [7.263, 9.6, 21.899], [9.478, 7.74, 18.186], [4.548, 6.1, 22.084], [10.126, 4.352, 23.905], [3.266, 9.669, 18.189], [2.067, 7.851, 23.85], [3.008, 4.147, 20.063], [9.794, 6.102, 22.091], [6.219, 3.584, 15.838], [1.792, 2.47, 19.786], [3.197, 0.936, 20.16], [3.434, 4.349, 22.369], [10.313, 0.64, 13.895], [5.953, 8.059, 19.96], [2.02, 2.601, 21.886], [5.881, 0.942, 19.525], [2.067, 4.345, 23.843], [6.863, 6.093, 19.875], [3.436, 0.848, 22.369], [8.682, 4.35, 22.383], [10.127, 0.85, 23.903], [9.796, 2.602, 22.091], [0.772, 9.596, 23.476], [0.672, 0.696, 19.749], [8.684, 0.849, 22.381], [2.067, 0.846, 23.84], [0.56, 8.386, 19.197], [9.609, 1.054, 18.53], [2.018, 6.105, 21.89], [10.125, 7.846, 23.907], [7.269, 2.604, 21.897], [4.354, 0.948, 18.077], [6.459, 9.604, 11.985], [5.998, 9.592, 17.847], [2.874, 3.772, 11.113], [8.376, 4.267, 20.158], [6.225, 4.991, 12.695], [3.682, 10.043, 14.353], [3.308, 5.68, 16.921], [8.413, 7.93, 20.248], [4.15, 6.59, 15.046], [2.256, 6.686, 14.633], [1.88, 9.94, 15.274], [9.699, 3.106, 13.405], [5.151, 7.86, 16.389], [5.77, 4.229, 19.882], [1.068, 5.814, 16.08], [5.86, 1.216, 11.283], [8.725, 9.734, 18.401], [3.299, 7.981, 20.169], [7.373, 4.569, 16.905], [5.508, 8.049, 11.451], [7.813, 1.076, 13.214], [10.325, 0.566, 16.684], [1.654, 1.857, 16.022]]}, "structure_after_r2SCAN": {"cell_angstrom": [10.5, 10.5, 29.0], "elements": "O O O O Si O O Si Si Si O O Si O O O O Si Si O O O O O Si Si O Si O O O O O Si Si Si O Si Si Si Si O O O O O O Si O O O O O O O O O O Si Si Si O O Si O O Si O O O Si O O O O O Hf O O Hf O O O O Hf O O O O O O O Hf O Hf O Hf O O Hf O O Hf Hf Hf Hf O Hf Hf O O Hf O O Hf O O O O O O Hf Hf O Hf O O O O O Hf Hf Hf O O Hf O Hf O O Hf O O O Zr O O O O Zr Zr O O Zr O O O O O Ce Ce O O O Ce O O Ce", "tags": "101101000001100010010001011001010111111110001101100101011110111010010001211112222122122111112211122211121112211212122121211121121212222212211222111111111111111111111111", "positions_angstrom": [[3.458, 8.921, 10.921], [8.428, 9.501, 7.239], [1.544, 2.538, 9.207], [1.872, 6.046, 10.407], [6.46, 1.243, 5.763], [8.971, 7.481, 11.704], [7.334, 5.438, 5.48], [0.918, 10.482, 6.277], [5.293, 10.36, 8.007], [8.407, 6.592, 5.938], [3.147, 2.494, 5.846], [4.212, 8.374, 13.588], [8.332, 6.806, 10.384], [2.041, 4.934, 5.816], [6.105, 4.55, 7.729], [6.341, 0.931, 7.355], [5.254, 10.284, 9.591], [0.314, 2.493, 8.089], [7.405, 8.448, 7.935], [1.506, 10.362, 9.984], [0.814, 1.424, 6.999], [8.409, 8.034, 5.107], [5.873, 8.886, 7.546], [4.51, 5.355, 9.771], [0.693, 5.272, 6.684], [6.438, 0.945, 14.255], [6.672, 1.972, 15.444], [3.574, 0.929, 5.891], [9.287, 2.164, 8.483], [4.554, 2.689, 9.456], [3.861, 0.274, 7.366], [6.139, 9.993, 14.963], [2.281, 0.068, 5.379], [0.492, 9.538, 9.06], [8.486, 7.394, 13.259], [3.265, 5.361, 10.873], [4.097, 6.02, 12.113], [0.646, 6.504, 9.427], [8.978, 1.216, 9.813], [8.852, 4.478, 14.283], [2.603, 10.259, 11.145], [7.872, 6.982, 7.43], [10.147, 10.115, 5.328], [5.003, 0.852, 5.093], [1.591, 3.91, 15.087], [0.463, 8.069, 9.644], [0.218, 3.897, 7.348], [9.232, 1.794, 12.88], [3.308, 1.235, 10.856], [9.927, 5.966, 5.913], [1.153, 6.205, 7.911], [9.599, 5.985, 9.687], [7.592, 0.254, 5.102], [2.36, 10.459, 12.713], [3.555, 4.084, 7.856], [7.41, 1.29, 9.939], [7.069, 5.903, 10.853], [7.25, 4.335, 14.079], [2.934, 2.574, 10.044], [6.264, 4.364, 6.098], [6.056, 9.024, 16.277], [9.599, 10.284, 9.384], [5.969, 3.4, 11.735], [4.898, 4.13, 8.77], [9.571, 1.64, 11.285], [6.743, 2.852, 5.648], [3.355, 4.049, 6.231], [9.26, 6.043, 13.924], [0.94, 9.397, 7.481], [4.732, 4.597, 5.542], [8.635, 9.6, 5.63], [7.606, 8.099, 9.547], [4.054, 9.921, 21.833], [6.882, 7.044, 13.226], [-0.257, 8.171, 16.289], [4.754, 6.473, 18.302], [4.049, 8.346, 18.367], [6.823, 1.175, 23.593], [1.525, 9.92, 21.627], [0.283, 2.922, 23.215], [6.822, 8.177, 23.604], [7.371, 8.214, 16.529], [6.822, 4.67, 23.599], [4.379, 4.676, 23.641], [6.787, 9.972, 19.508], [4.379, 8.169, 23.644], [4.058, 2.924, 21.828], [3.544, 1.153, 15.836], [7.924, 1.224, 20.033], [7.703, 2.716, 17.948], [2.325, 2.673, 17.742], [5.022, 1.125, 13.447], [5.528, 2.922, 23.222], [9.301, 9.921, 21.836], [3.722, 4.75, 18.245], [7.817, 6.448, 18.355], [6.526, 2.926, 19.586], [4.381, 1.174, 23.644], [6.774, 6.43, 21.644], [5.526, 9.921, 23.225], [4.79, 3.239, 17.381], [4.834, 5.011, 14.457], [10.27, 9.771, 15.118], [0.278, 6.422, 23.218], [8.658, 4.642, 17.858], [1.47, 9.839, 19.55], [-0.327, 6.044, 17.724], [2.94, 8.172, 22.113], [5.522, 6.423, 23.225], [-0.303, 3.27, 18.43], [9.436, 4.257, 15.774], [8.187, 8.174, 22.126], [8.997, 8.745, 13.933], [6.772, 9.923, 21.64], [9.006, 8.035, 17.971], [4.057, 6.424, 21.825], [9.635, 4.676, 23.646], [2.787, 9.975, 17.944], [1.576, 8.175, 23.591], [2.54, 4.464, 19.794], [9.303, 6.425, 21.832], [5.9, 3.77, 15.721], [1.326, 2.791, 19.533], [2.746, 1.252, 19.891], [2.943, 4.673, 22.11], [10.233, 1.004, 13.851], [5.468, 8.37, 19.73], [1.529, 2.924, 21.627], [5.412, 1.233, 19.312], [1.576, 4.669, 23.584], [6.37, 6.418, 19.636], [2.945, 1.172, 22.11], [8.191, 4.674, 22.125], [9.636, 1.173, 23.644], [9.305, 2.926, 21.832], [0.281, 9.92, 23.217], [0.215, 1.01, 19.515], [8.193, 1.173, 22.122], [1.576, 1.17, 23.581], [0.065, 8.712, 18.985], [9.182, 1.346, 18.268], [1.527, 6.428, 21.631], [9.634, 8.17, 23.648], [6.778, 2.928, 21.638], [3.877, 1.237, 17.923], [6.294, 9.758, 12.023], [5.52, 9.868, 17.629], [2.86, 3.8, 11.096], [7.905, 4.542, 19.922], [6.064, 5.122, 12.57], [3.552, 10.161, 14.286], [2.89, 5.906, 16.666], [7.938, 8.279, 19.982], [3.778, 6.731, 14.783], [1.895, 6.878, 14.381], [1.707, 9.967, 15.109], [9.424, 3.385, 13.22], [4.601, 8.19, 16.137], [5.31, 4.548, 19.651], [0.694, 6.056, 15.894], [5.778, 1.327, 11.202], [8.245, 10.053, 18.096], [2.798, 8.286, 19.922], [6.98, 4.89, 16.721], [5.386, 8.203, 11.414], [7.666, 1.242, 13.158], [10.138, 0.801, 16.522], [1.383, 2.101, 15.631]]}, "run_times": ["melt and quench of 2 cells with the learned potential PET-MAD, 64 runs (168 atoms): 3,961 to 6,236 s each on 4 vCPUs (AMD EPYC, Intel Xeon).", "r²SCAN relaxation, 126 runs (168 atoms): 419 to 7,261 s each on 16 vCPUs (AMD EPYC, Intel Xeon).", "HSE06 single point, 4 runs (168 atoms): 572 to 2,660 s each on 16 vCPUs (AMD EPYC, Intel Xeon).", "r²SCAN relaxation, with no result as it passed its time limit: 21,604 s on 16 vCPUs (AMD EPYC)."]}